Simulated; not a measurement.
{"formula": "Bi6GeTe10", "space_group": "R-3m", "property": "Bader charges", "method": {"name": "r²SCAN+rVV10, with Bader's analysis of the density", "program": "our DFT code", "known_error": "In our tests on over 100 crystals, our DFT code's and VASP's mean charges of an element differed by 0.01 e in the median, and by about 0.3 e at most, in perchlorates, where our DFT code's match a calculation with all the electrons."}, "notes": ["Sites are numbered by element in the order of the structure's list, and are given only where an element's atoms differ by 0.05 e or more.", "A Bader charge is not an oxidation state: in a salt it's usually smaller, and in an alloy it also counts how the atoms share the space.", "Our own script averages the atoms' charges, and gives any maximum of the density on a bond between two like atoms of a non-metal or metalloid to those atoms.", "The values leave out spin–orbit coupling.", "The remaining notes are on the crystal's structure and ground state.", "Without spin–orbit coupling, the gap in r²SCAN+rVV10 of a compound of Pb, Bi or Po can be far wider than the real one, as it is in PbTe and Bi₂Te₃.", "With spin–orbit coupling a gap in r²SCAN+rVV10 is usually too narrow, so it needn't be nearer the real one than the gap without."], "structure": {"cell": {"a": 4.37, "c": 104.721}, "sites": [["Ge", "3a", 0, 0, 0], ["Bi", "6c", 0, 0, 0.2365], ["Bi", "6c", 0, 0, 0.2979], ["Bi", "6c", 0, 0, 0.4693], ["Te", "6c", 0, 0, 0.0519], ["Te", "6c", 0, 0, 0.1164], ["Te", "6c", 0, 0, 0.1809], ["Te", "6c", 0, 0, 0.349], ["Te", "6c", 0, 0, 0.4137]], "relaxed_in": "r²SCAN+rVV10", "starting_structure": "a guess, made by putting other elements into a known structure and scaling its cell"}, "values": {"mean_charges_e": {"Bi": 0.77, "Ge": 0.48, "Te": -0.51}, "charges_of_unlike_sites_e": {"Te1": -0.43, "Te2": -0.67, "Te3": -0.43, "Te4": -0.56, "Te5": -0.44}, "mean_basin_volumes_Å3": {"Ge": 20.6, "Bi": 27.2, "Te": 39.3}}, "ground_state": {"method": "r²SCAN+rVV10", "program": "our DFT code", "energy_above_hull_meV_per_atom": 7, "magnetic_order": "none"}, "run_times": {"this_property": ["Our DFT code, r²SCAN+rVV10 single point with Bader charges (17 atoms, 100 k-points): 24 s on 16 vCPUs (AMD EPYC)."]}}